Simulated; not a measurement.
{"formula": "Mo5Fe", "space_group": "Cmmm", "property": "plasma frequency and Fermi velocity", "method": {"name": "r²SCAN", "program": "The DFT code and BoltzTraP2 26.3.1", "known_error": "In our tests on 28 metals, its plasma frequencies missed the measured ones by 13% in the median and were mostly too high, most of all in the magnets Fe and FeSn, at 1.7 and 2.6 times the measured."}, "notes": ["BoltzTraP2 interpolated the bands from 504 irreducible k-points. The sums over the Fermi surface are at 300 K, without spin–orbit coupling. The plasma frequency is Drude's, unscreened. All electrons are taken to have one mean free path λ, which isn't calculated. Correlations that make electrons heavier are left out.", "These are the figures of the magnetic order that is given, and can change much with that order.", "The remaining notes are on the crystal's structure and ground state.", "r²SCAN puts the magnetic metals Cr, Fe and Co too low in energy beside many of their compounds, so one that has been made can seem unstable, most of all where that element is among its competing phases.", "r²SCAN can give a metal moments that are too large, or that the real one lacks, and can choose the wrong order."], "structure": {"cell": {"a": 3.149, "b": 13.156, "c": 4.374}, "sites": [["Mo", "2a", 0, 0, 0], ["Mo", "4i", 0, 0.3366, 0], ["Mo", "4j", 0, 0.1654, 0.5], ["Fe", "2c", 0.5, 0, 0.5]], "relaxed_in": "r²SCAN", "starting_structure": "a calculated one from the Alexandria database"}, "values": {"plasma_frequency_eV": 4.76, "rms_fermi_velocity_1e5_m_per_s": 4.47, "resistivity_times_mean_free_path_1e-16_ohm_m2": 10.9, "lowest_plasma_frequency_eV": 3.09, "highest_plasma_frequency_eV": 5.5, "resistivity_times_mean_free_path_along_best_axis_1e-16_ohm_m2": 8.01, "resistivity_times_mean_free_path_along_worst_axis_1e-16_ohm_m2": 24.0}, "ground_state": {"method": "r²SCAN", "program": "dft", "energy_above_hull_meV_per_atom": 99, "magnetic_order": "antiferromagnetic"}, "notes_on_the_results": {"notes": ["The plasma frequency is 5.50 eV along c, 5.30 along a and 3.09 along b, with a root mean square of 4.76. On their own k-mesh, these sums have 0.65 states per eV and atom at the Fermi level.", "The resistivity times λ is 8.01 × 10⁻¹⁶ Ω m² along c, 9.26 along a and 24.0 along b, with a harmonic mean of 10.9."]}, "run_times": {"this_property": ["r²SCAN single point with band energies, 6 runs (12 atoms, 486 k-points, spin-polarised): from 36 s (bands at 90 k-points) to 73 s (bands at 320 k-points) on 16 vCPUs (Intel Xeon), summing to 5.8 min.", "BoltzTraP2, band interpolation and Boltzmann transport, 3 runs (12 atoms, 36 bands): from 11 s (90 irreducible k-points) to 16 s (219 irreducible k-points) on 4 vCPUs (AMD EPYC), summing to 42 s.", "Together these used 95 vCPU-minutes."]}}